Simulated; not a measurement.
{"formula": "V2Rh6Pt", "space_group": "C2/m", "property": "optical response and colour of a metal", "method": {"name": "r²SCAN", "program": "dft", "known_error": "In our tests on 21 metals, its reflectance near 633 nm missed the measured one by 4 percentage points in the median, but by 19 to 28 in copper, TiN and AuAl₂, and in an earlier test by 38 in VN."}, "notes": ["The spectrum is that of independent particles, without local fields or spin–orbit coupling. The free electrons' damping isn't calculated, but taken as 0.1 eV. The transitions between bands are smeared by 0.1 eV, and their lifetimes, which would smooth peaks and dips, are left out.", "A reflectance is a flat surface's at normal incidence, and the colour is that of its mirror reflection in daylight. They and ε are means over polarisations. The film is free-standing and has that mean ε, and the sunlight is AM1.5G. The sphere is far smaller than the wavelength, and a value for a range is a mean over photon energy.", "The lowest plasmon is taken as the first energy at which ε₁ rises through zero with an ε₂ under 2, or under 5 if that zero is sharp. The strongest peak of energy loss can lie far higher. Over 8 eV ε₁ often grazes zero, so the plasmon can be many eV wide, and another zero could have counted. Its energy hasn't been tested against measurement."], "structure": {"cell": {"a": 8.428, "b": 3.839, "c": 8.008, "beta": 107.96}, "sites": [["V", "4i", 0.3298, 0, 0.7751], ["Rh", "4i", 0.0022, 0, 0.6678], ["Rh", "4i", 0.3324, 0, 0.449], ["Rh", "4i", 0.3352, 0, 0.1123], ["Pt", "2a", 0, 0, 0]], "relaxed_in": "r²SCAN", "starting_structure": "a calculated one from the Alexandria database"}, "values": {"unscreened_plasma_energy_of_free_electrons_eV": 3.46, "least_unscreened_plasma_energy_over_polarisations_eV": 3.22, "polarisation_of_plasmon_and_onset": "in the direction in which the crystal conducts best", "lowest_plasmon_eV": 9.37, "interband_onset_eV": null, "reflectance_percent": {"450 nm": 74, "550 nm": 75, "633 nm": 75, "650 nm": 75}, "permittivity_at_633_nm": {"ε1": -22, "ε2": 53}, "interband_ε2": {"0.5 eV": 197, "0.75 eV": 121, "1 eV": 81, "1.25 eV": 76, "1.5 eV": 69, "2 eV": 51, "3 eV": 22, "5 eV": 5.1}, "plasmonic_quality_−ε1/ε2_at_633_nm": 0.42, "colour_CIELAB": {"L*": 89, "a*": 0, "b*": 0, "C*": 1}, "sunlight_absorbed_by_an_opaque_piece_percent": 25, "daylight_through_a_10_nm_film_percent": 7, "width_of_hyperbolic_range_eV": 0.0, "absorption_of_a_small_sphere_in_water_um2_per_um3": {"400 to 700 nm": 6.1, "700 to 1350 nm": 2.0}, "mean_interband_ε2_from_800_to_2500_nm": 100}, "ground_state": {"method": "r²SCAN", "program": "dft", "energy_above_hull_meV_per_atom": 77, "magnetic_order": "none"}, "notes_on_the_results": {"notes": ["The free electrons' plasma energy is 3.46 eV (3.6 along b, 3.5 at 29° from a and 3.2 at 47° from c). The plasmon is given for light polarised in the direction in which the crystal conducts best. With the transitions between bands, the lowest plasmon lies at 9.37 eV, where that polarisation's ε₁ rises through zero and ε₂, with the free electrons' part, is 1.7.", "For light polarised in the direction in which the crystal conducts best, the ε₂ of the transitions between bands is already over 1 at 0.3 eV, the lowest energy that is looked at, so no onset is given. A clear window, in which it stays under 1 just above the plasmon, is looked for only where the plasmon lies under 5 eV.", "The absorption of a small sphere of it in water has no strong, clear peak between 0.5 and 5 eV, but rises to 72 μm² per μm³ by 5 eV. The sphere's plasmon needs ε₁ near −3.5 and a small ε₂.", "From 1.03 eV to 1.44 eV, ε₁ is negative for one polarisation and positive for another. But to count as hyperbolic it has to be larger in size than ε₂ in both, and no such range is 0.05 eV wide. Within that stretch it comes nearest at 1.12 eV, where ε is −14 + 80i along a and 3.2 + 78i perpendicular to the ab plane."]}, "run_times": {"this_property": ["r²SCAN single point with independent-particle optics (9 atoms, 576 k-points, 288-point k-mesh for the optics, 159 bands, k·p interpolation between the k-points): 54 s on 16 vCPUs (AMD EPYC)."]}}